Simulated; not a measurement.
{"formula": "SrAg2Sn2", "space_group": "I4/mmm", "property": "surface energy and work function", "of": {"face": "(0 0 1)", "termination": "half a plane of Sr, with Sn at 1.41 Å beneath it as cut"}, "method": {"name": "r²SCAN on a slab", "program": "dft", "known_error": "In our r²SCAN tests, work functions were 0.2 eV too low on average and up to 0.7 (37 faces of 16 crystals), and five elements' mean surface energies within 21% of measurement; compounds' are untested."}, "notes": ["The surface stress is rough: in our test on one face of a metal, it went from 0.8 to 1.9 N/m with the mesh and the thickness.", "The cut leaves half of one plane on each side, and a face that ends in a whole plane can have very different values.", "The cut breaks 18.1 Sr–Ag (3.74 Å), 18.1 Sr–Sn (3.61 Å) and 4.5 Sn–Sn (2.82 Å) bonds per nm², for the two new faces together.", "The slab is bare and stoichiometric. A learned potential (PET-OMat) chose its cut and starting positions, from which r²SCAN relaxed it. A reconstruction may have been missed, and no other thickness was tried.", "The values leave out spin–orbit coupling."], "structure": {"cell": {"a": 4.697, "c": 11.631}, "sites": [["Sr", "2a", 0, 0, 0], ["Ag", "4d", 0, 0.5, 0.25], ["Sn", "4e", 0, 0, 0.3787]], "relaxed_in": "r²SCAN", "starting_structure": "a measured one from the Crystallography Open Database", "slab": {"atoms": 30, "thickness_A": 17.4, "surface_cell": {"a": 4.7, "b": 9.39, "gamma": 90.0}}}, "values": {"surface_energy_J_per_m2": 0.9, "work_function_eV": 2.91, "tensile_surface_stress_averaged_over_directions_N_per_m": 0.2, "outer_atoms_move_out_from_slab_middle_A": {"Sr": -0.56}}, "ground_state": {"method": "r²SCAN", "program": "dft", "energy_above_hull_meV_per_atom": 0, "magnetic_order": "none"}, "notes_on_the_results": {"notes": ["Another cut of this face gives 0.83 J/m², as the mean of its two sides.", "Another cut of this face gives 0.83 J/m²."]}, "run_times": {"this_property": ["The learned potential PET-OMat, first guess at the structure, which DFT may not use (5 atoms): 10 s on 4 vCPUs (AMD EPYC).", "The learned potential PET-OMat, screening and relaxations of candidate slabs, 3 runs (at most 112 atoms): from 56 s (1 face) to 3.6 min (13 faces) on 16 vCPUs, summing to 5.5 min.", "r²SCAN relaxation in a fixed cell, 6 runs (cell with vacuum): from 43 s (30 atoms, 36 k-points, 5 steps) to 82 s (40 atoms, 24 k-points, 7 steps) on 16 vCPUs (AMD EPYC), summing to 6.5 min.", "r²SCAN single point, 10 runs: from 23 s (10 atoms, 972 k-points) to 98 s (20 atoms, 144 k-points, cell with vacuum) on 16 vCPUs (AMD EPYC), summing to 9.2 min.", "r²SCAN single point, 2 runs (5 atoms): 61 s (2,160 k-points) and 87 s (1,584 k-points) on 4 vCPUs (AMD EPYC).", "Together these used 5.8 vCPU-hours.", "These runs were for 6 cuts of its faces together."]}}